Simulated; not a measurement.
{"formula": "Sc6ZrIn3", "space_group": "P2_1/m", "property": "Bader charges", "method": {"name": "r²SCAN, with Bader's analysis of the density", "program": "our DFT code", "known_error": "In our tests on over 100 crystals, our DFT code's and VASP's mean charges of an element differed by 0.01 e in the median, and by about 0.3 e at most, in perchlorates, where our DFT code's match a calculation with all the electrons."}, "notes": ["Sites are numbered by element in the order of the structure's list, and are given only where an element's atoms differ by 0.05 e or more.", "A Bader charge is not an oxidation state: in a salt it's usually smaller, and in an alloy it also counts how the atoms share the space.", "Our own script averages the atoms' charges, and gives any maximum of the density on a bond between two like atoms of a non-metal or metalloid to those atoms.", "Electrons between the atoms, as in an electride, count as an atom's unless the density has a maximum there."], "caution": "The crystal's structure or ground state is in some doubt; see the notes after the results.", "structure": {"cell": {"a": 8.825, "b": 5.021, "c": 11.069, "beta": 109.29}, "sites": [["Sc", "2e", 0.0465, 0.25, 0.4188], ["Sc", "2e", 0.2448, 0.25, 0.0166], ["Sc", "2e", 0.3584, 0.25, 0.328], ["Sc", "2e", 0.4161, 0.25, 0.6217], ["Sc", "2e", 0.6532, 0.25, 0.2162], ["Sc", "2e", 0.84, 0.25, 0.8198], ["Zr", "2e", 0.5385, 0.25, 0.9227], ["In", "2e", 0.1398, 0.25, 0.7227], ["In", "2e", 0.7225, 0.25, 0.526], ["In", "2e", 0.9496, 0.25, 0.1168]], "relaxed_in": "r²SCAN", "starting_structure": "a calculated one from the Alexandria database"}, "values": {"mean_charges_e": {"Sc": 1.12, "Zr": -1.23, "In": -1.82}, "charges_of_unlike_sites_e": {"Sc1": 1.28, "Sc2": 1.16, "Sc3": 1.0, "Sc4": 0.93, "Sc5": 1.18, "Sc6": 1.15, "In1": -1.57, "In2": -2.3, "In3": -1.6}, "mean_basin_volumes_Å3": {"Sc": 15.2, "Zr": 33.6, "In": 35.6}}, "ground_state": {"method": "r²SCAN", "program": "our DFT code", "energy_above_hull_meV_per_atom": 91, "magnetic_order": "antiferromagnetic", "kind_of_order_is_decided_in_this_method": false}, "notes_on_the_results": {"notes": ["The remaining notes are on the crystal's structure and ground state.", "The magnetic order is undecided, since the lowest states are too close to rank with confidence. DFT often gives a metal weak moments that the real one lacks, so this one's may not be real."]}, "run_times": {"this_property": ["Our DFT code, r²SCAN single point with Bader charges (40 atoms, 100 k-points, spin-polarised): 25 min on 16 vCPUs (Intel Xeon)."]}}